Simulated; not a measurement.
{"formula": "CuSb3(PO4)6", "space_group": "R3", "property": "band gap", "method": {"name": "HSE06, without phonons or spin–orbit coupling, but for the values that name the coupling", "program": "dft", "known_error": "In our tests on nine magnetic oxides of copper, HSE06's gap was always wider than the measured one, by 1.4 eV on average."}, "notes": ["The least direct gap is taken within one spin.", "Excitations within a partly filled d shell can absorb light far below this gap.", "That is with the moments along c, and is only an estimate, since a magnet's band edges may be other states in the two methods.", "Coordinates of k are in the reciprocal axes of the conventional cell.", "The remaining notes are on the crystal's structure and ground state.", "r²SCAN can choose the wrong magnetic order, or give one to a crystal that really has none."], "caution": "The crystal's structure or ground state is in some doubt; see the notes after the results.", "structure": {"cell": {"a": 8.249, "c": 22.212}, "sites": [["Cu", "3a", 0, 0, -0.0001], ["Sb", "3a", 0, 0, 0.2087], ["Sb", "3a", 0, 0, 0.4937], ["Sb", "3a", 0, 0, 0.7016], ["P", "9b", 0.0036, 0.2839, 0.0983], ["P", "9b", 0.0052, 0.7126, 0.6022], ["O", "9b", 0.0324, 0.2022, 0.4404], ["O", "9b", 0.0849, 0.2223, 0.752], ["O", "9b", 0.0887, 0.2221, 0.0501], ["O", "9b", 0.1347, 0.6661, 0.208], ["O", "9b", 0.1439, 0.4616, 0.8266], ["O", "9b", 0.1657, 0.7001, 0.9292], ["O", "9b", 0.1963, 0.7526, 0.3177], ["O", "9b", 0.2011, 0.7589, 0.6155]], "relaxed_in": "r²SCAN", "starting_structure": "a calculated one from the Alexandria database"}, "values": {"band_gap_eV": 2.98, "gap_type": "between opposite spins", "valence_top_at": "Γ", "conduction_bottom_at": "zone-boundary point k = (0, 0.5, 1)", "least_direct_gap_eV": 3.0, "least_direct_gap_at": "zone-boundary point k = (0, 0.5, 1)", "band_gap_with_spin_orbit_eV": 2.98}, "ground_state": {"method": "r²SCAN", "program": "dft", "energy_above_hull_meV_per_atom": 0, "band_gap_eV": 1.62, "band_gap_with_spin_orbit_eV": 1.61, "magnetic_order": "ferromagnetic", "kind_of_order_is_decided_in_this_method": false}, "notes_on_the_results": {"notes": ["The valence top is in the majority spin, and the conduction bottom in the other.", "Spin–orbit coupling doesn't change the gap in r²SCAN on this structure, and so is taken not to change HSE06's.", "The remaining notes are on the crystal's structure and ground state.", "Learned potentials relaxed some other structures of this formula and put them higher, and DFT didn't calculate them, so one may still be lower.", "The magnetic order is undecided, since the lowest states are too close to rank with confidence. The spins lie 8.2 Å or more apart and hardly couple, so they would be paramagnetic at all but the lowest temperatures."]}, "run_times": {"this_property": ["HSE06 single point with band energies (34 atoms, 16 k-points, bands at 3 k-points, spin-polarised): 2.1 min on 16 vCPUs (AMD EPYC)."]}}